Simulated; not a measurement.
{"formula": "Sb2O5", "space_group": "C2/c", "property": "Mössbauer parameters", "of": {"nucleus": "121Sb"}, "method": {"name": "r²SCAN", "program": "dft", "known_error": "In our tests its isomer shifts missed 16 measured ones by 0.5 mm/s on average, and its quadrupole couplings missed 83 measured ones of various elements, three of them Sb's, by 10% in the median."}, "notes": ["The parameters are for atoms at rest. The coupling is eQVzz, for a tabulated quadrupole moment Q of −543 mb (Stone, IAEA, INDC(NDS)-0833, 2021).", "The isomer shift is against InSb, from the density at the nucleus by a straight line that is fitted to measured shifts. In our tests that line put InSb itself at +0.47 mm/s, and not at zero. How well it ranks similar crystals hasn't been tested.", "Spin–orbit coupling is left out, which can move the gradients at and beside Sb. In our tests it moved some heavy elements' by next to nothing, and Bi's in Bi₂Se₃ by over half.", "Where the asymmetry is near 1, the signs and Vzz's axis say little.", "The remaining notes are on the crystal's structure and ground state.", "The gap in r²SCAN is typically 20 to 30% too narrow, by our tests."], "values": {"sites": {"Sb": {"isomer_shift_mm_per_s": 8.25, "quadrupole_coupling_mm_per_s": 3.06, "Vzz_1e21_V_per_m2": -6.97, "asymmetry": 0.83, "Vzz_axis": "at 19° to its shortest bond (to O)"}}}, "structure": {"cell": {"a": 12.697, "b": 4.807, "c": 5.447, "beta": 103.74}, "sites": [["Sb", "8f", 0.1381, 0.241, 0.2805], ["O", "4e", 0, 0.4191, 0.25], ["O", "8f", 0.1029, 0.0848, 0.951], ["O", "8f", 0.2026, 0.4209, 0.6234]], "relaxed_in": "r²SCAN", "starting_structure": "a measured one from the Crystallography Open Database"}, "ground_state": {"method": "r²SCAN", "program": "dft", "energy_above_hull_meV_per_atom": 0, "magnetic_order": "none"}, "notes_on_the_results": {"notes": ["By Löwdin's projections, Sb's valence shell holds 0.98 s and 1.73 p electrons, of which the p orbital along the axis of Vzz holds 0.58 electrons, and the two across it 0.57 each on average. These counts move charge from anions to cations, so they compare only between sites with like neighbours, and to about 0.03 electron. So small an imbalance says little about the gradient. In a few test crystals an s electron was worth about −19 mm/s of shift, and a p electron +1."]}, "run_times": {"this_property": ["r²SCAN single point with electric field gradients (14 atoms, 240 k-points): 10 s on 4 vCPUs (AMD EPYC).", "r²SCAN single point (14 atoms, 240 k-points): 16 s on 4 vCPUs (AMD EPYC).", "Together these used 1.7 vCPU-minutes."]}}